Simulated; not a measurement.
{"formula": "BaGaAlO4", "space_group": "C2", "property": "lattice thermal conductivity", "of": {"temperature_K": 600}, "method": {"name": "the phonons' Boltzmann equation with three-phonon, four-phonon and isotope scattering, and wave-like tunnelling between branches, on forces from r²SCAN", "program": "The DFT code, phono3py 4.13 and FourPhonon 1.3, with our own scripts for the force constants", "known_error": "In our tests near 300 K, some in PBEsol, crystals that were too anharmonic for this method or had imaginary modes came out at 0.3 to 4 times the measured value."}, "notes": ["Ga and Al are ordered here on sites with like surroundings, over which a real sample may mix them at random. The conductivity is the ordered model's. Scattering by disorder is left out, so the disordered alloy's may be several times lower, above all where it mixes unlike masses.", "An element's sites are numbered in the order in which the structure lists them.", "Wavevectors q are in the reciprocal axes of the conventional cell.", "The remaining notes are on the crystal's structure and ground state.", "The gap in r²SCAN is typically 20 to 30% too narrow, by our tests."], "caution": "Some of these results are doubtful; see the notes after them.", "values": {"conductivity_W_per_m_K": null}, "structure": {"cell": {"a": 9.173, "b": 5.259, "c": 8.917, "beta": 91.87}, "sites": [["Ba", "4c", 0.008, 0, 0.24], ["Ga", "4c", 0.1656, 0.47, 0.5551], ["Al", "4c", 0.1669, 0.522, 0.9451], ["O", "2a", 0, 0.6476, 0], ["O", "2b", 0, 0.2884, 0.5], ["O", "4c", 0.1657, 0.5815, 0.7507], ["O", "4c", 0.1797, 0.7475, 0.435], ["O", "4c", 0.1829, 0.194, 0.9803]], "relaxed_in": "r²SCAN", "starting_structure": "a calculated one from the Alexandria database"}, "ground_state": {"method": "r²SCAN", "program": "dft", "energy_above_hull_meV_per_atom": 14, "magnetic_order": "none"}, "notes_on_the_results": {"notes": ["The conductivity isn't settled, since at 600 K the calculated widths of its phonons are on average 19.1% of their frequencies, counting none as over 100%, and we trust this perturbation theory only up to 8%. Without four-phonon scattering, whose calculated rates are unsure once they are so high, the mean width would be 9.5%. The fitted force constants give no imaginary phonon.", "The solution itself came to 0.99 W/(m K), as a mean over directions. That and the figures below may be far off, and count as no values. In our tests, crystals that were too anharmonic mostly came out at 0.4 to 0.9 times their measured conductivities, but CuI at 4 times. The force constants were fitted to the forces in 142 randomly displaced supercells, with Born charges found by perturbation theory with r²SCAN.", "By direction, the solution came to 0.99 W/(m K) along a, 1.00 along b and 0.98 along c, and its principal values are 0.94, 1.00 and 1.03. The lowest lies 43° from c.", "The heat capacity is 2.46 MJ/(m³ K). In displacements as large as classical thermal motion's, the cubic forces are 23% of the harmonic ones. The strongest bonds set that figure, which says little of a loosely held atom. Over all the modes, most of which carry little heat, the phonons' widths are on average 19.1% of their frequencies, and would be 9.5% without four-phonon scattering. Four-phonon collisions make 38% of the scattering of those that carry the heat.", "Half of the heat is carried by phonons below 140 cm⁻¹, and nine tenths below 589, in a spectrum that reaches 902. Half is carried by free paths of over 0.49 nm, in modes that hold 4.7% of the heat capacity. Half is carried by phonons that are faster than 2.1 km/s, and half by those that live longer than 0.24 ps. These medians follow whichever modes still carry the heat, so more scattering can raise them.", "By frequency, in steps of 100 cm⁻¹ from zero, the shares of the heat are 46, 15, 13, 7, 5, 5 and 7%, with 2% above 700. By branch, counted from the lowest at each wavevector, the first 6 carry 16, 17, 9, 1, 2 and 1%, and the other 36 together 55%.", "These are the 8 modes with the largest shares of the heat on this mesh of 550 wavevectors, each with its number of equivalent wavevectors, its frequency, speed and lifetime, and their joint share: branch 1 at q = (1/5, 0, 0), ×2, 20 cm⁻¹, 2.8 km/s, 13 ps, 4.8%; branch 2 at q = (1/5, 1/11, 0), ×4, 30 cm⁻¹, 3.2 km/s, 3.7 ps, 2.8%; branch 2 at q = (0, 0, 1/5), ×2, 25 cm⁻¹, 3.1 km/s, 5.0 ps, 2.4%; branch 2 at q = (1/5, 0, 0), ×2, 22 cm⁻¹, 3.0 km/s, 5.4 ps, 2.4%; branch 3 at q = (0, 1/11, 0), ×2, 30 cm⁻¹, 4.9 km/s, 2.9 ps, 2.3%; branch 3 at q = (1/5, 0, 0), ×2, 37 cm⁻¹, 4.9 km/s, 1.8 ps, 2.0%; branch 3 at q = (1/5, 1/11, 0), ×4, 48 cm⁻¹, 4.7 km/s, 0.92 ps, 1.5%; branch 1 at q = (0, 0, 1/5), ×2, 22 cm⁻¹, 2.7 km/s, 3.6 ps, 1.3%. The modes nearest Γ also stand for the longer waves that the mesh misses, so their shares, and those of the lowest frequencies, depend on the mesh. The four-phonon rates are sampled at random, so the lifetime and share of a mode that is scattered mostly that way can be far off.", "It would be 26% higher without four-phonon scattering, the same with one isotope of each element, and the same by relaxation times, which treat every collision as resisting the flow. Tunnelling between modes gives 70% of it, or 0.70 W/(m K), which is left out of the shares of the heat above. Our own correction for the longest sound waves, which phono3py's mesh samples poorly, gives 3% of the conductivity. In grains of 100 nm, whose walls scatter every phonon, it is 0.98 W/(m K), or 99% as much. That includes 0.70 W/(m K) of tunnelling, which was calculated again with the walls' scattering added to the modes' widths. Of the heat in those grains, tunnelling aside, half is carried below 161 cm⁻¹ and nine tenths below 594, and the lowest three branches carry 38%. With tunnelling, the conductivity within such a grain is 0.96 W/(m K) along a, 0.99 along b and 0.97 along c. Tunnelling isn't calculated again for the mean values without four-phonon scattering and with one isotope of each element, but is held at 0.70 W/(m K).", "By the fitted force constants, the lowest optical mode at Γ is 66 cm⁻¹, with 52% of its kinetic energy on Ba, 34% on O (28% on O4) and 11% on Ga; and the lowest mode of the waves that double the cell, at q = (1/2, 1/2, 0), is 21 cm⁻¹, with 48% of its kinetic energy on Ba, 39% on O (20% on O3) and 10% on Ga. Under 40 cm⁻¹ the fit can be off by tens of cm⁻¹, and can hide a weak instability. A mode can be low because its atoms are heavy, so these shares needn't show which atom is held most loosely.", "At 600 K its phonons are strongly damped. Heat then also shifts their frequencies, which is left out, and can change the value by a third or more. The widths and the four-phonon share may be too high, and the conductivity too low, since the crystal has stiff bonds, with phonons up to 902 cm⁻¹, and where such bonds swing, as in a molecular ion, this method can overstate four-phonon scattering.", "A separate calculation of its harmonic spectrum, by frozen waves, found no imaginary mode at its own wavevectors."]}, "run_times": {"this_property": ["Drawing of randomly displaced supercells: 3 s on 4 vCPUs (AMD EPYC).", "r²SCAN single point, 104 runs: from 6 s (56 atoms, 6 k-points) to 15 s (70 atoms, 6 k-points) on 16 vCPUs (AMD EPYC), summing to 18 min.", "r²SCAN single point, 42 runs: from 14 s (42 atoms, 6 k-points) to 21 s (42 atoms, 2×2×2 k-mesh) on 4 vCPUs (AMD EPYC), summing to 12 min.", "r²SCAN DFPT permittivity and Born charges with their ground state (14 atoms, 50 k-points, further k-points of its own for the field's response): 17 s on 16 vCPUs (AMD EPYC).", "phono3py and FourPhonon, phonon Boltzmann transport with three-phonon scattering and randomly sampled four-phonon processes, after a fit of force constants to given forces (14 atoms, 550 three-phonon q-points): 7.2 min on 16 vCPUs (AMD EPYC).", "Together these used 7.5 vCPU-hours."]}}